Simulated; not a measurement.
{"formula": "Ba3Ag2Zn2Sb4", "space_group": "P-3m1", "property": "plasma frequency and Fermi velocity", "method": {"name": "r²SCAN+rVV10", "program": "The DFT code and BoltzTraP2 26.3.1", "known_error": "In our tests on 28 metals, its plasma frequencies missed the measured ones by 13% in the median and were mostly too high, most of all in the magnets Fe and FeSn, at 1.7 and 2.6 times the measured."}, "caution": "Some of these results are doubtful; see the notes after them.", "values": {"plasma_frequency_eV": null, "rms_fermi_velocity_1e5_m_per_s": null, "resistivity_times_mean_free_path_1e-16_ohm_m2": null}, "structure": {"cell": {"a": 4.74, "c": 17.107}, "sites": [["Ba", "1a", 0, 0, 0], ["Ba", "2c", 0, 0, 0.275], ["Ag", "2d", "1/3", "2/3", 0.1389], ["Zn", "2d", "1/3", "2/3", 0.5624], ["Sb", "2d", "1/3", "2/3", 0.4015], ["Sb", "2d", "1/3", "2/3", 0.8635]], "relaxed_in": "r²SCAN+rVV10", "starting_structure": "a calculated one, made by putting other elements into a structure from the Materials Project or the Crystallography Open Database and relaxing it with the learned potential PET-OMat"}, "ground_state": {"method": "r²SCAN+rVV10", "program": "dft", "energy_above_hull_meV_per_atom": 38, "magnetic_order": "none"}, "notes_on_the_results": {"notes": ["The sums over the Fermi surface are at 300 K, without spin–orbit coupling. The plasma frequency is Drude's, unscreened. All electrons are taken to have one mean free path λ, which isn't calculated. Correlations that make electrons heavier are left out. The figures below failed a check, so they are only a guide, and aren't given as values.", "The plasma frequency is 1.33 eV in the ab plane and 0.18 along c, with a root mean square of 1.09. The root-mean-square velocity is 5.78 × 10⁵ m/s. On their own k-mesh, these sums have 0.041 states per eV and atom at the Fermi level.", "The resistivity times λ is 178 × 10⁻¹⁶ Ω m² in the ab plane and 5500 along c, with a harmonic mean of 262. A product of over 999 isn't given as a value, since it is only rough, and the k-mesh's noise can make it far too low.", "These figures aren't settled: between the two densest k-meshes that were used, the lowest, the middle and the highest plasma frequency differ by 0.00, 0.08 and 0.08 eV, and their root mean square by 6%.", "A plasma frequency under 0.2 eV may be mostly the k-mesh's noise.", "A check of the slopes at some points suggests that the interpolation makes the plasma frequency about 5% too low."]}, "run_times": {"this_property": ["r²SCAN+rVV10 single point with band energies, 21 runs (11 atoms, 225 k-points): from 10 s (bands at 36 k-points) to 80 s (bands at 1,414 k-points) on 16 vCPUs (AMD EPYC), summing to 16 min.", "BoltzTraP2, band interpolation and Boltzmann transport, 5 runs (11 atoms, 5 bands): from 2 s (36 irreducible k-points) to 13 s (1,414 irreducible k-points) on 4 vCPUs (AMD EPYC), summing to 24 s.", "BoltzTraP2, band interpolation and Boltzmann transport, 2 runs (11 atoms, 5 bands): 49 s (3,869 irreducible k-points) and 7.6 min (11,336 irreducible k-points) on 32 vCPUs (Intel Xeon).", "Together these used 8.7 vCPU-hours."]}}